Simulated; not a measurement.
{"formula": "CsKMnCl4", "space_group": "P2_1/m", "property": "magnetic ordering temperature, exchange couplings and magnons", "method": {"name": "r²SCAN+U+rVV10 (U = 1.7 eV on Mn) fit to collinear orders' energies, with a classical Monte Carlo", "program": "The DFT code and UppASD 6.0.2", "known_error": "On oxides and fluorides with a U it was mostly too low, and came within a quarter of the measured ordering temperature for 7 of 9 in our first test but only 1 of 11 in a second, where it gave 0.1 to 2 times the measured one, and it was far too high for a ferromagnetic iodide."}, "notes": ["These values belong to the calculated collinear order, which may well not be the real one, and another order would have others.", "The couplings are from the energies of collinear orders, with the relaxed crystal held. 15 runs were made, in cells of up to 28 atoms. The k-meshes have 12 to 24 points.", "The model leaves out anisotropy, which can hold a collinear order against a small gain.", "The Curie–Weiss temperature is much rougher than an ordering temperature, and can have the wrong sign where couplings compete.", "A coupling's neighbours are the number of such pairs that an atom of its first site has, on average.", "With the same couplings, quantum spins S would have mean-field and Curie–Weiss temperatures (S + 1)/S times as large as these classical ones.", "With a U the couplings and magnons may still be too strong. Classical spins order too low, which can hide that in the temperature.", "The remaining notes are on the crystal's structure and ground state.", "In our tests on five chlorides and bromides, the gap in r²SCAN with a U was up to 1.5 eV too narrow.", "r²SCAN+U+rVV10 can choose the wrong magnetic order, or give one to a crystal that really has none."], "caution": "Some of these results are doubtful; see the notes after them.", "structure": {"cell": {"a": 6.453, "b": 7.185, "c": 10.01, "beta": 113.35}, "sites": [["Cs", "2e", 0.1567, 0.25, 0.4061], ["K", "2e", 0.3124, 0.25, 0.9737], ["Mn", "2e", 0.6769, 0.25, 0.7873], ["Cl", "2e", 0.9046, 0.25, 0.6562], ["Cl", "2e", 0.877, 0.25, 0.0427], ["Cl", "4f", 0.5594, 0.4884, 0.2624]], "relaxed_in": "r²SCAN+U+rVV10 (U = 1.7 eV on Mn)", "starting_structure": "a calculated one from the Alexandria database"}, "values": {"neel_temperature_K": null, "mean_field_temperature_K": null, "curie_weiss_temperature_K": -3.3, "model_keeps_the_order": false, "magnon_bandwidth_meV": null, "mean_spins_with_what_they_induce_μB": {"Mn": 5.0}, "chief_couplings": [{"pair": "Mn–Mn", "distance_Å": 5.86, "neighbours": 2, "spins": "opposed", "J_meV": -0.1}, {"pair": "Mn–Mn", "distance_Å": 6.39, "neighbours": 2, "spins": "opposed", "J_meV": -0.05}, {"pair": "Mn–Mn", "distance_Å": 6.45, "neighbours": 2, "spins": "parallel", "J_meV": 0.04}, {"pair": "Mn–Mn", "distance_Å": 6.63, "neighbours": 2, "spins": "opposed", "J_meV": -0.14}, {"pair": "Mn–Mn", "distance_Å": 7.18, "neighbours": 2, "spins": "parallel", "J_meV": -0.18}]}, "ground_state": {"method": "r²SCAN+U+rVV10", "program": "dft", "energy_above_hull_meV_per_atom": 53, "magnetic_order": "antiferromagnetic"}, "notes_on_the_results": {"notes": ["They are fitted to E = −Σ J e·e over pairs of unit vectors, so a positive J favours parallel spins. There are 6 couplings, out to 9.1 Å, which take in those of longer bonds. Of the couplings, 1 is too small to tell from none, and taken as none. The fit has no separate term for one bond within that reach, at 9.08 Å, so its coupling is either missing or taken in by others. The fit misses the energies by 0.01 meV per spin, where those energies span 0.65 meV per spin. One of the orders lies 0.07 meV per spin below the calculated order.", "All of one atom's couplings add up to: Mn +0.29 meV. In such a sum each counts as positive where it favours this order. In the model, parallel spins lie 0.57 meV per spin above this order, with the structure held.", "Cooled in UppASD, the model ends in a spiral or canted state, 0.13 meV per spin below this order. That gain is 46.6% of the cooled state's energy. In that state the Mn–Mn pairs at 6.63 Å that are opposed in this order have a mean cosine of −0.38, and the Mn–Mn pairs at 7.18 Å that are parallel in this order have a mean cosine of −0.71.", "In a classical Monte Carlo (UppASD) the cooled state orders at 1.1 K, against 2.1 K in mean field. Since that state isn't the collinear order that was calculated, neither of its temperatures is given as a value.", "The remaining notes are on the crystal's structure and ground state.", "The crystal's relaxation moved far from the starting structure."]}, "run_times": {"this_property": ["r²SCAN+U+rVV10 single point, 2 runs (14 atoms, 24 k-points, spin-polarised): 21 to 31 s each on 4 vCPUs (Intel Xeon).", "r²SCAN+U+rVV10 single point, 13 runs (28 atoms, 12 k-points, spin-polarised): 8 to 19 s each on 16 vCPUs, summing to 2.8 min.", "UppASD, classical Heisenberg Monte Carlo temperature scan with the model's ground state (2 spins and 10 couplings per cell, supercells of some thousands of spins): 19 s on 16 vCPUs (Intel Xeon).", "Together these used 53 vCPU-minutes."]}}